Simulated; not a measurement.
{"formula": "KCr(SO4)2", "space_group": "P-3", "property": "vacancy", "of": {"defect": "O vacancy", "site": ["O", "2d", "1/3", "2/3", 0.1093], "charge": 0}, "method": {"name": "r²SCAN+U (U = 1 eV on Cr) supercell, relaxed in a fixed cell", "program": "dft", "known_error": ""}, "notes": ["It is in a ferromagnetic supercell of 108 atoms that repeats every 11.5 Å.", "With a U, the energy of elemental O has a shift that is fitted to measured formation enthalpies.", "In the compound the chemical potential of O is at most its element's, and wherever it is lower, the vacancy costs less by as much.", "Only the neutral defect was calculated, though in a crystal with a gap a charged one may cost less.", "An element's sites are numbered in the order in which the structure lists them.", "The remaining notes are on the crystal's structure and ground state.", "In our tests on oxides, the gap in r²SCAN with a U missed measured ones by 0.5 eV on average, and was about as often too wide as too narrow.", "r²SCAN+U can choose the wrong magnetic order, or give one to a crystal that really has none."], "caution": "Some of these results are doubtful; see the notes after them.", "structure": {"cell": {"a": 4.769, "c": 8.029}, "sites": [["K", "1a", 0, 0, 0], ["Cr", "1b", 0, 0, 0.5], ["S", "2d", "1/3", "2/3", 0.2898], ["O", "2d", "1/3", "2/3", 0.1093], ["O", "6g", 0.0594, 0.3561, 0.352]], "relaxed_in": "r²SCAN+U (U = 1 eV on Cr)", "starting_structure": "a calculated one from the Open Quantum Materials Database"}, "values": {"formation_energy_with_its_atom_put_in_its_element_eV": 2.86, "element_as": "O₂'s fitted energy", "change_of_net_moment_muB": 0.0}, "ground_state": {"method": "r²SCAN+U", "program": "dft", "energy_above_hull_meV_per_atom": 0, "magnetic_order": "ferromagnetic", "kind_of_order_is_decided_in_this_method": false}, "notes_on_the_results": {"notes": ["Of the sites that DFT relaxed, the cheapest is O1.", "Relaxing moves the nearest atom, S, by 0.12 Å inwards.", "The crystal's gap in r²SCAN+U is 3.46 eV, and the vacancy leaves 1.0 electrons in it, about 0.5 eV above the valence band. Further filled levels lie up to about 0.1 eV above the valence band.", "Taken as a simple anion's, the vacancy frees two electrons. A U can hold them on single atoms, so relaxations were started with them on chosen atoms, and with none chosen. In the lowest, no single atom with a U takes up much of them. Every start ended in that state. Other placements may be lower.", "A learned potential (PET-OMat) gave DFT its first guesses, and found no other low minimum by pushing the atoms around this vacancy. Also relaxed: O2, 0.35 eV higher (its largest move is O's 0.77 Å and its shortest new contact is Cr–S at 2.62 Å).", "The remaining notes are on the crystal's structure and ground state.", "The magnetic order is undecided, since the lowest states are too close to rank with confidence."]}, "run_times": {"this_property": ["The learned potential PET-OMat, relaxations of a supercell with a vacancy (107 atoms, 2 defect positions): 2.4 min on 16 vCPUs (Intel Xeon).", "r²SCAN+U relaxation in a fixed cell, 6 runs (4 k-points, spin-polarised): from 34 s (107 atoms, 5 steps) to 90 s (107 atoms, 8 steps) on 16 vCPUs, summing to 6.4 min.", "r²SCAN+U single point (12 atoms, 36 k-points, spin-polarised): 7 s on 4 vCPUs (AMD EPYC).", "r²SCAN+U single point, 2 runs (spin-polarised): 6 s (12 atoms, 243 k-points) and 4.7 min (107 atoms, 3×3×3 k-mesh) on 16 vCPUs.", "Together these used 3.6 vCPU-hours.", "Its runs, timed or not, include those on the perfect crystal, but not any shared ones behind its element's energy."]}}